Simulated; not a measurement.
{"material": "amorphous Sr₀.₆Mg₀.₄O₁ on 4H-SiC", "family": "amorphous insulators on GaN and silicon carbide", "design": {"channel": "4H-SiC", "host": "Sr", "guest": "Mg", "share": 0.4, "nitrogen": 0}, "what": "one periodic stack of amorphous Sr₀.₆Mg₀.₄O₁ and 4H-SiC(0001), with two interfaces", "formula": "Mg21Sr31C120H24O64Si120", "method": "Quenched from the melt with the learned potential PET-MAD, and partly relaxed in r²SCAN with the channel's inner planes held. The barriers use this stack's line-up, HSE06 edges for the channel, and dielectric-dependent PBE0 edges for the vibrating glass. The channel is two mirrored halves, whose backs are capped with hydrogen and face each other across a gap.", "check_against_measurements": {"summary": "Barriers for holes were compared with 18 photoemission values from three groups, mostly of simple oxides on GaN. A change of insulator within one group's values was 0.63 eV off, against 1.03 eV for predicting no change, but among the metal oxides alone it was hardly better than predicting no change. Barriers for electrons failed the same check (1.6 eV off, no better than no change), and oxynitrides, the interface's own dipole and the other properties are unchecked.", "properties": {"barrier for holes": {"bar": "missed, with an error in a change of 0.63 eV, where 0.5 was allowed and predicting no change gives 1.03", "least_change_taken_as_resolved": "0.65 eV"}}, "failed": {"barrier for electrons": "an error in a change of 1.63 eV, against a bar of 0.50 and 1.60 for predicting no change"}}, "known_limit": "Against 12 measured cases on GaN and SiC, ten of this method's conduction edges were within about 0.8 eV, as often high as low. MgO's was about 3 eV too low, and that of an oxide of Al and Ti 1.5 eV too high. So a change in the barrier for electrons between insulators was no better than predicting none.", "caveats": ["By our own rule, a cell is partly crystallised if its cations' strongest Bragg peak is over half a perfect crystal's. Glassy ones have 0.15 to 0.4 of it, and some lie between.", "The hybrid's gaps of these glasses can miss those of real films by about 2 eV either way. Silica's is 9.9 eV against a measured 8.9 (Afanas'ev and Stesmans, 2000), and MgO's barriers on GaN are 2.3 eV for holes and 0.1 for electrons, against a measured 1.2 and 2.8 (Supardan and colleagues, 2019)."], "quench_ps": 13.8, "partly_crystallised": false, "strongest_bragg_peak_of_the_cations": 0.257, "barriers_ev": {"electrons": 0.475, "holes": 1.316}, "r2scan_gap_at_one_k_point_ev": 1.76, "largest_force_left_ev_angstrom": 0.204, "structure_from_learned_potential": {"lattice_angstrom": [[9.228, 5.328, 0.0], [-9.228, 5.328, 0.0], [0.0, 0.0, 49.396]], "sites_fractional": [["Si", 0.9967, 0.5036, 0.5553], ["Si", 0.1635, 0.8335, 0.5441], ["Si", 0.0008, 0.0081, 0.5561], ["Si", 0.1646, 0.3374, 0.5568], ["Si", 0.3299, 0.6694, 0.5563], ["Si", 0.3334, 0.1691, 0.5568], ["Si", 0.4972, 0.4998, 0.5557], ["Si", 0.6705, 0.8346, 0.5554], ["Si", 0.5026, 0.9989, 0.5556], ["Si", 0.6639, 0.3326, 0.5541], ["Si", 0.8295, 0.6656, 0.555], ["Si", 0.8313, 0.1658, 0.5549], ["C", 0.1635, 0.6655, 0.5414], ["C", 0.3336, 0.0014, 0.5425], ["C", 0.1686, 0.1713, 0.5432], ["C", 0.331, 0.5027, 0.5433], ["C", 0.4997, 0.8322, 0.5427], ["C", 0.4972, 0.3326, 0.5423], ["C", 0.6653, 0.6657, 0.5422], ["C", 0.8344, 0.002, 0.5418], ["C", 0.6649, 0.1662, 0.542], ["C", 0.8319, 0.5015, 0.5418], ["C", 0.9964, 0.836, 0.5427], ["C", 0.9987, 0.337, 0.5429], ["Si", 0.1663, 0.665, 0.5028], ["Si", 0.3348, 0.0017, 0.5032], ["Si", 0.1672, 0.1685, 0.5046], ["Si", 0.3331, 0.5004, 0.5046], ["Si", 0.5005, 0.8329, 0.5044], ["Si", 0.499, 0.3333, 0.5041], ["Si", 0.6658, 0.6659, 0.5041], ["Si", 0.8336, 0.0008, 0.504], ["Si", 0.6666, 0.1662, 0.5039], ["Si", 0.8326, 0.4997, 0.5038], ["Si", 0.998, 0.8339, 0.5031], ["Si", 0.9997, 0.3337, 0.5043], ["C", 0.1667, 0.5, 0.4912], ["C", 0.3333, 0.8333, 0.4912], ["C", 0.1667, 1.0, 0.4912], ["C", 0.3333, 0.3333, 0.4912], ["C", 0.5, 0.6667, 0.4912], ["C", 0.5, 0.1667, 0.4912], ["C", 0.6667, 0.5, 0.4912], ["C", 0.8333, 0.8333, 0.4912], ["C", 0.6667, 1.0, 0.4912], ["C", 0.8333, 0.3333, 0.4912], ["C", 0.0, 0.6667, 0.4912], ["C", 0.0, 0.1667, 0.4912], ["Si", 0.1667, 0.5, 0.4528], ["Si", 0.3333, 0.8333, 0.4528], ["Si", 0.1667, 1.0, 0.4528], ["Si", 0.3333, 0.3333, 0.4528], ["Si", 0.5, 0.6667, 0.4528], ["Si", 0.5, 0.1667, 0.4528], ["Si", 0.6667, 0.5, 0.4528], ["Si", 0.8333, 0.8333, 0.4528], ["Si", 0.6667, 1.0, 0.4528], ["Si", 0.8333, 0.3333, 0.4528], ["Si", 0.0, 0.6667, 0.4528], ["Si", 0.0, 0.1667, 0.4528], ["C", 0.1667, 0.6667, 0.4401], ["C", 0.3333, 0.0, 0.4401], ["C", 0.1667, 0.1667, 0.4401], ["C", 0.3333, 0.5, 0.4401], ["C", 0.5, 0.8333, 0.4401], ["C", 0.5, 0.3333, 0.4401], ["C", 0.6667, 0.6667, 0.4401], ["C", 0.8333, 0.0, 0.4401], ["C", 0.6667, 0.1667, 0.4401], ["C", 0.8333, 0.5, 0.4401], ["C", 0.0, 0.8333, 0.4401], ["C", 0.0, 0.3333, 0.4401], ["Si", 0.1667, 0.6667, 0.4019], ["Si", 0.3333, 0.0, 0.4019], ["Si", 0.1667, 0.1667, 0.4019], ["Si", 0.3333, 0.5, 0.4019], ["Si", 0.5, 0.8333, 0.4019], ["Si", 0.5, 0.3333, 0.4019], ["Si", 0.6667, 0.6667, 0.4019], ["Si", 0.8333, 0.0, 0.4019], ["Si", 0.6667, 0.1667, 0.4019], ["Si", 0.8333, 0.5, 0.4019], ["Si", 0.0, 0.8333, 0.4019], ["Si", 0.0, 0.3333, 0.4019], ["C", 1.0, 0.5, 0.3892], ["C", 0.1667, 0.8333, 0.3892], ["C", 0.0, 0.0, 0.3892], ["C", 0.1667, 0.3333, 0.3892], ["C", 0.3333, 0.6667, 0.3892], ["C", 0.3333, 0.1667, 0.3892], ["C", 0.5, 0.5, 0.3892], ["C", 0.6667, 0.8333, 0.3892], ["C", 0.5, 1.0, 0.3892], ["C", 0.6667, 0.3333, 0.3892], ["C", 0.8333, 0.6667, 0.3892], ["C", 0.8333, 0.1667, 0.3892], ["Si", 1.0, 0.5, 0.3509], ["Si", 0.1667, 0.8333, 0.3509], ["Si", 0.0, 0.0, 0.3509], ["Si", 0.1667, 0.3333, 0.3509], ["Si", 0.3333, 0.6667, 0.3509], ["Si", 0.3333, 0.1667, 0.3509], ["Si", 0.5, 0.5, 0.3509], ["Si", 0.6667, 0.8333, 0.3509], ["Si", 0.5, 1.0, 0.3509], ["Si", 0.6667, 0.3333, 0.3509], ["Si", 0.8333, 0.6667, 0.3509], ["Si", 0.8333, 0.1667, 0.3509], ["C", 0.1667, 0.6667, 0.3381], ["C", 0.3333, 0.0, 0.3381], ["C", 0.1667, 0.1667, 0.3381], ["C", 0.3333, 0.5, 0.3381], ["C", 0.5, 0.8333, 0.3381], ["C", 0.5, 0.3333, 0.3381], ["C", 0.6667, 0.6667, 0.3381], ["C", 0.8333, 0.0, 0.3381], ["C", 0.6667, 0.1667, 0.3381], ["C", 0.8333, 0.5, 0.3381], ["C", 0.0, 0.8333, 0.3381], ["C", 0.0, 0.3333, 0.3381], ["H", 0.1667, 0.6667, 0.3165], ["H", 0.3333, 0.0, 0.3165], ["H", 0.1667, 0.1667, 0.3165], ["H", 0.3333, 0.5, 0.3165], ["H", 0.5, 0.8333, 0.3165], ["H", 0.5, 0.3333, 0.3165], ["H", 0.6667, 0.6667, 0.3165], ["H", 0.8333, 0.0, 0.3165], ["H", 0.6667, 0.1667, 0.3165], ["H", 0.8333, 0.5, 0.3165], ["H", 0.0, 0.8333, 0.3165], ["H", 0.0, 0.3333, 0.3165], ["Si", 0.0024, 0.5031, 0.9976], ["Si", 0.1678, 0.8341, 0.0079], ["Si", 0.0084, 0.0012, 0.9981], ["Si", 0.1675, 0.3364, 0.9984], ["Si", 0.3389, 0.6732, 0.998], ["Si", 0.3377, 0.1787, 0.9982], ["Si", 0.4992, 0.5068, 0.9997], ["Si", 0.6713, 0.8386, 0.0076], ["Si", 0.5058, 0.0056, 0.999], ["Si", 0.6697, 0.3373, 0.9982], ["Si", 0.8357, 0.6671, 0.9978], ["Si", 0.8368, 0.1719, 0.9993], ["C", 0.1704, 0.6682, 0.0127], ["C", 0.3356, 0.0052, 0.0115], ["C", 0.1691, 0.1694, 0.0121], ["C", 0.3334, 0.505, 0.0124], ["C", 0.5032, 0.8383, 0.0129], ["C", 0.5038, 0.3397, 0.0122], ["C", 0.6708, 0.6703, 0.0127], ["C", 0.8408, 0.0043, 0.0123], ["C", 0.6687, 0.1706, 0.0124], ["C", 0.8359, 0.5028, 0.0117], ["C", 0.9998, 0.8329, 0.0129], ["C", 0.0022, 0.3378, 0.0123], ["Si", 0.1667, 0.6651, 0.0514], ["Si", 0.3344, 0.0023, 0.0512], ["Si", 0.1674, 0.1678, 0.0503], ["Si", 0.3327, 0.5003, 0.0504], ["Si", 0.5, 0.8339, 0.0515], ["Si", 0.5003, 0.3344, 0.0504], ["Si", 0.6671, 0.6659, 0.0515], ["Si", 0.8357, 0.002, 0.0514], ["Si", 0.6674, 0.1682, 0.0505], ["Si", 0.8336, 0.4998, 0.0501], ["Si", 0.9992, 0.833, 0.0515], ["Si", 0.0002, 0.3345, 0.0503], ["C", 0.1667, 0.5, 0.0636], ["C", 0.3333, 0.8333, 0.0636], ["C", 0.1667, 1.0, 0.0636], ["C", 0.3333, 0.3333, 0.0636], ["C", 0.5, 0.6667, 0.0636], ["C", 0.5, 0.1667, 0.0636], ["C", 0.6667, 0.5, 0.0636], ["C", 0.8333, 0.8333, 0.0636], ["C", 0.6667, 1.0, 0.0636], ["C", 0.8333, 0.3333, 0.0636], ["C", 0.0, 0.6667, 0.0636], ["C", 0.0, 0.1667, 0.0636], ["Si", 0.1667, 0.5, 0.1019], ["Si", 0.3333, 0.8333, 0.1019], ["Si", 0.1667, 1.0, 0.1019], ["Si", 0.3333, 0.3333, 0.1019], ["Si", 0.5, 0.6667, 0.1019], ["Si", 0.5, 0.1667, 0.1019], ["Si", 0.6667, 0.5, 0.1019], ["Si", 0.8333, 0.8333, 0.1019], ["Si", 0.6667, 1.0, 0.1019], ["Si", 0.8333, 0.3333, 0.1019], ["Si", 0.0, 0.6667, 0.1019], ["Si", 0.0, 0.1667, 0.1019], ["C", 0.1667, 0.6667, 0.1147], ["C", 0.3333, 0.0, 0.1147], ["C", 0.1667, 0.1667, 0.1147], ["C", 0.3333, 0.5, 0.1147], ["C", 0.5, 0.8333, 0.1147], ["C", 0.5, 0.3333, 0.1147], ["C", 0.6667, 0.6667, 0.1147], ["C", 0.8333, 0.0, 0.1147], ["C", 0.6667, 0.1667, 0.1147], ["C", 0.8333, 0.5, 0.1147], ["C", 0.0, 0.8333, 0.1147], ["C", 0.0, 0.3333, 0.1147], ["Si", 0.1667, 0.6667, 0.1529], ["Si", 0.3333, 0.0, 0.1529], ["Si", 0.1667, 0.1667, 0.1529], ["Si", 0.3333, 0.5, 0.1529], ["Si", 0.5, 0.8333, 0.1529], ["Si", 0.5, 0.3333, 0.1529], ["Si", 0.6667, 0.6667, 0.1529], ["Si", 0.8333, 0.0, 0.1529], ["Si", 0.6667, 0.1667, 0.1529], ["Si", 0.8333, 0.5, 0.1529], ["Si", 0.0, 0.8333, 0.1529], ["Si", 0.0, 0.3333, 0.1529], ["C", 1.0, 0.5, 0.1656], ["C", 0.1667, 0.8333, 0.1656], ["C", 0.0, 0.0, 0.1656], ["C", 0.1667, 0.3333, 0.1656], ["C", 0.3333, 0.6667, 0.1656], ["C", 0.3333, 0.1667, 0.1656], ["C", 0.5, 0.5, 0.1656], ["C", 0.6667, 0.8333, 0.1656], ["C", 0.5, 1.0, 0.1656], ["C", 0.6667, 0.3333, 0.1656], ["C", 0.8333, 0.6667, 0.1656], ["C", 0.8333, 0.1667, 0.1656], ["Si", 1.0, 0.5, 0.2039], ["Si", 0.1667, 0.8333, 0.2039], ["Si", 0.0, 0.0, 0.2039], ["Si", 0.1667, 0.3333, 0.2039], ["Si", 0.3333, 0.6667, 0.2039], ["Si", 0.3333, 0.1667, 0.2039], ["Si", 0.5, 0.5, 0.2039], ["Si", 0.6667, 0.8333, 0.2039], ["Si", 0.5, 1.0, 0.2039], ["Si", 0.6667, 0.3333, 0.2039], ["Si", 0.8333, 0.6667, 0.2039], ["Si", 0.8333, 0.1667, 0.2039], ["C", 0.1667, 0.6667, 0.2167], ["C", 0.3333, 0.0, 0.2167], ["C", 0.1667, 0.1667, 0.2167], ["C", 0.3333, 0.5, 0.2167], ["C", 0.5, 0.8333, 0.2167], ["C", 0.5, 0.3333, 0.2167], ["C", 0.6667, 0.6667, 0.2167], ["C", 0.8333, 0.0, 0.2167], ["C", 0.6667, 0.1667, 0.2167], ["C", 0.8333, 0.5, 0.2167], ["C", 0.0, 0.8333, 0.2167], ["C", 0.0, 0.3333, 0.2167], ["H", 0.1667, 0.6667, 0.2383], ["H", 0.3333, 0.0, 0.2383], ["H", 0.1667, 0.1667, 0.2383], ["H", 0.3333, 0.5, 0.2383], ["H", 0.5, 0.8333, 0.2383], ["H", 0.5, 0.3333, 0.2383], ["H", 0.6667, 0.6667, 0.2383], ["H", 0.8333, 0.0, 0.2383], ["H", 0.6667, 0.1667, 0.2383], ["H", 0.8333, 0.5, 0.2383], ["H", 0.0, 0.8333, 0.2383], ["H", 0.0, 0.3333, 0.2383], ["Sr", 0.9387, 0.4036, 0.7243], ["Mg", 0.5156, 0.3725, 0.948], ["Sr", 0.9958, 0.1432, 0.9356], ["O", 0.4428, 0.2658, 0.6585], ["Sr", 0.9214, 0.7049, 0.8419], ["O", 0.7909, 0.1, 0.8538], ["Sr", 0.9194, 0.7979, 0.7563], ["Mg", 0.6148, 0.458, 0.6672], ["O", 0.6848, 0.8362, 0.5876], ["O", 0.0766, 0.119, 0.6444], ["O", 0.1433, 0.7287, 0.8082], ["O", 0.7809, 0.4437, 0.6323], ["Mg", 0.8416, 0.3707, 0.6632], ["O", 0.5049, 0.76, 0.7927], ["Sr", 0.2898, 0.3557, 0.692], ["O", 0.3827, 0.2247, 0.7194], ["O", 0.3405, 0.9377, 0.7553], ["Mg", 0.6307, 0.4246, 0.8253], ["Sr", 0.2846, 0.6082, 0.8295], ["O", 0.1564, 0.3381, 0.59], ["O", 0.4369, 0.0763, 0.9078], ["O", 0.8347, 0.1615, 0.9673], ["Mg", 0.8736, 0.3223, 0.8603], ["Sr", 0.5511, 0.5839, 0.8742], ["O", 0.5282, 0.8243, 0.7316], ["O", 0.4831, 0.7579, 0.8572], ["Sr", 0.672, 0.1442, 0.9342], ["Mg", 0.6615, 0.5078, 0.6075], ["O", 0.6712, 0.3386, 0.587], ["O", 0.4213, 0.9939, 0.6993], ["O", 0.3539, 0.5752, 0.6557], ["Mg", 0.3512, 0.31, 0.8113], ["Sr", 0.2796, 0.6954, 0.6925], ["O", 0.6681, 0.3389, 0.9651], ["O", 0.0871, 0.886, 0.7095], ["O", 0.0354, 0.5335, 0.6789], ["Sr", 0.2118, 0.0038, 0.6662], ["Sr", 0.6894, 0.8587, 0.8271], ["O", 0.4506, 0.3509, 0.8465], ["O", 0.6631, 0.6133, 0.6405], ["O", 0.6785, 0.1708, 0.6676], ["Mg", 0.8626, 0.144, 0.7511], ["O", 0.3041, 0.4489, 0.8964], ["O", 0.7379, 0.9676, 0.9136], ["O", 0.8337, 0.982, 0.7746], ["O", 0.2939, 0.5289, 0.7262], ["O", 0.7042, 0.1824, 0.7387], ["Mg", 0.5236, 0.0023, 0.7344], ["Mg", 0.5605, 0.673, 0.6648], ["O", 0.9425, 0.2973, 0.6361], ["Mg", 0.5453, 0.2132, 0.6924], ["O", 0.8054, 0.4368, 0.84], ["Mg", 0.5387, 0.972, 0.6705], ["Sr", 0.3216, 0.3234, 0.6215], ["Sr", 0.8524, 0.8553, 0.6235], ["O", 0.4957, 0.4911, 0.5885], ["Sr", 0.2026, 0.2999, 0.7563], ["Sr", 0.1542, 0.5256, 0.6294], ["Sr", 0.9175, 0.6737, 0.6858], ["O", 0.1657, 0.3335, 0.9661], ["Mg", 0.9326, 0.6187, 0.6155], ["Mg", 0.8436, 0.3354, 0.6057], ["O", 0.3472, 0.6955, 0.9661], ["Sr", 0.2998, 0.6896, 0.7649], ["O", 0.1852, 0.1276, 0.7989], ["Mg", 0.6435, 0.8371, 0.7637], ["Mg", 0.8683, 0.0032, 0.8807], ["O", 0.3374, 0.1552, 0.5898], ["Mg", 0.5418, 0.5743, 0.79], ["Sr", 0.5604, 0.9679, 0.8803], ["O", 0.352, 0.1903, 0.9654], ["O", 0.0149, 0.5194, 0.9653], ["Sr", 0.8486, 0.5074, 0.9308], ["O", 0.816, 0.813, 0.8669], ["O", 0.6453, 0.6535, 0.7544], ["O", 0.8328, 0.1685, 0.5878], ["O", 0.4936, 0.9937, 0.5881], ["O", 0.0048, 0.0152, 0.5887], ["O", 0.654, 0.8806, 0.6604], ["Mg", 0.5127, 0.6363, 0.7254], ["O", 0.6183, 0.491, 0.9163], ["O", 0.3234, 0.4616, 0.7948], ["Sr", 0.2881, 0.9665, 0.9442], ["O", 0.5056, 0.5235, 0.9674], ["Sr", 0.9967, 0.1821, 0.8136], ["O", 0.0733, 0.1425, 0.8886], ["O", 0.7024, 0.6358, 0.8175], ["O", 0.833, 0.6731, 0.9654], ["O", 0.5301, 0.3619, 0.7903], ["Sr", 0.5044, 0.8042, 0.617], ["Sr", 0.8844, 0.1085, 0.6754], ["O", 0.5551, 0.5559, 0.6946], ["O", 0.0674, 0.3866, 0.844], ["Sr", 0.2091, 0.5158, 0.9347], ["O", 0.4978, 0.002, 0.9668], ["O", 0.9939, 0.3186, 0.7731], ["O", 0.3823, 0.9197, 0.6428], ["O", 0.9487, 0.3675, 0.9007], ["O", 0.9961, 0.5192, 0.5888], ["O", 0.0149, 0.9849, 0.9661], ["Sr", 0.9391, 0.4831, 0.7954], ["Mg", 0.2798, 0.0119, 0.7252], ["Sr", 0.3383, 0.2341, 0.8874], ["Sr", 0.2401, 0.8984, 0.6038], ["Sr", 0.5504, 0.1701, 0.625], ["Sr", 0.6288, 0.4026, 0.7447], ["O", 0.3033, 0.6753, 0.5885], ["O", 0.7281, 0.4156, 0.6932], ["Sr", 0.3034, 0.9905, 0.7987], ["Sr", 0.6756, 0.7318, 0.9393], ["Mg", 0.1106, 0.3423, 0.8805], ["O", 0.8333, 0.6666, 0.5882], ["Mg", 0.9957, 0.1781, 0.611], ["O", 0.0412, 0.7847, 0.6374], ["O", 0.8982, 0.5671, 0.7521], ["O", 0.0028, 0.205, 0.7184]]}, "structure_after_r2scan": {"lattice_angstrom": [[9.228, 5.328, 0.0], [-9.228, 5.328, 0.0], [0.0, 0.0, 49.396]], "sites_fractional": [["Si", 0.997, 0.499, 0.5546], ["Si", 0.1637, 0.8312, 0.5446], ["Si", 0.0007, 0.0041, 0.5558], ["Si", 0.1645, 0.3339, 0.5565], ["Si", 0.3301, 0.6672, 0.5562], ["Si", 0.3332, 0.1666, 0.5566], ["Si", 0.4985, 0.4982, 0.5565], ["Si", 0.671, 0.8324, 0.5557], ["Si", 0.5037, 0.9966, 0.5557], ["Si", 0.6642, 0.33, 0.5547], ["Si", 0.8282, 0.6614, 0.5551], ["Si", 0.8316, 0.1624, 0.5547], ["C", 0.1639, 0.6639, 0.5412], ["C", 0.3338, 0.9988, 0.5425], ["C", 0.1681, 0.1682, 0.5429], ["C", 0.3319, 0.5005, 0.5436], ["C", 0.5004, 0.8302, 0.5428], ["C", 0.4981, 0.3314, 0.5426], ["C", 0.6651, 0.6637, 0.5423], ["C", 0.8342, 0.999, 0.5417], ["C", 0.6653, 0.1643, 0.5421], ["C", 0.8316, 0.4984, 0.5418], ["C", 0.9961, 0.8323, 0.5426], ["C", 0.999, 0.3334, 0.5424], ["Si", 0.1664, 0.6648, 0.5026], ["Si", 0.3349, 0.0012, 0.5032], ["Si", 0.1672, 0.1681, 0.5046], ["Si", 0.3337, 0.5002, 0.5048], ["Si", 0.5009, 0.8325, 0.5045], ["Si", 0.4992, 0.3334, 0.5044], ["Si", 0.6656, 0.6653, 0.5043], ["Si", 0.8336, 0.0004, 0.5041], ["Si", 0.6667, 0.1659, 0.5041], ["Si", 0.8321, 0.4989, 0.5039], ["Si", 0.9978, 0.8332, 0.5031], ["Si", 0.9995, 0.333, 0.5043], ["C", 0.1667, 0.5, 0.4912], ["C", 0.3333, 0.8333, 0.4912], ["C", 0.1667, 1.0, 0.4912], ["C", 0.3333, 0.3333, 0.4912], ["C", 0.5, 0.6667, 0.4912], ["C", 0.5, 0.1667, 0.4912], ["C", 0.6667, 0.5, 0.4912], ["C", 0.8333, 0.8333, 0.4912], ["C", 0.6667, 1.0, 0.4912], ["C", 0.8333, 0.3333, 0.4912], ["C", 0.0, 0.6667, 0.4912], ["C", 0.0, 0.1667, 0.4912], ["Si", 0.1667, 0.5, 0.4528], ["Si", 0.3333, 0.8333, 0.4528], ["Si", 0.1667, 1.0, 0.4528], ["Si", 0.3333, 0.3333, 0.4528], ["Si", 0.5, 0.6667, 0.4528], ["Si", 0.5, 0.1667, 0.4528], ["Si", 0.6667, 0.5, 0.4528], ["Si", 0.8333, 0.8333, 0.4528], ["Si", 0.6667, 1.0, 0.4528], ["Si", 0.8333, 0.3333, 0.4528], ["Si", 0.0, 0.6667, 0.4528], ["Si", 0.0, 0.1667, 0.4528], ["C", 0.1667, 0.6667, 0.4401], ["C", 0.3333, 0.0, 0.4401], ["C", 0.1667, 0.1667, 0.4401], ["C", 0.3333, 0.5, 0.4401], ["C", 0.5, 0.8333, 0.4401], ["C", 0.5, 0.3333, 0.4401], ["C", 0.6667, 0.6667, 0.4401], ["C", 0.8333, 0.0, 0.4401], ["C", 0.6667, 0.1667, 0.4401], ["C", 0.8333, 0.5, 0.4401], ["C", 0.0, 0.8333, 0.4401], ["C", 0.0, 0.3333, 0.4401], ["Si", 0.1667, 0.6667, 0.4019], ["Si", 0.3333, 0.0, 0.4019], ["Si", 0.1667, 0.1667, 0.4019], ["Si", 0.3333, 0.5, 0.4019], ["Si", 0.5, 0.8333, 0.4019], ["Si", 0.5, 0.3333, 0.4019], ["Si", 0.6667, 0.6667, 0.4019], ["Si", 0.8333, 0.0, 0.4019], ["Si", 0.6667, 0.1667, 0.4019], ["Si", 0.8333, 0.5, 0.4019], ["Si", 0.0, 0.8333, 0.4019], ["Si", 0.0, 0.3333, 0.4019], ["C", 1.0, 0.5, 0.3892], ["C", 0.1667, 0.8333, 0.3892], ["C", 0.0, 0.0, 0.3892], ["C", 0.1667, 0.3333, 0.3892], ["C", 0.3333, 0.6667, 0.3892], ["C", 0.3333, 0.1667, 0.3892], ["C", 0.5, 0.5, 0.3892], ["C", 0.6667, 0.8333, 0.3892], ["C", 0.5, 1.0, 0.3892], ["C", 0.6667, 0.3333, 0.3892], ["C", 0.8333, 0.6667, 0.3892], ["C", 0.8333, 0.1667, 0.3892], ["Si", 1.0, 0.5, 0.3509], ["Si", 0.1667, 0.8333, 0.3509], ["Si", 0.0, 0.0, 0.3509], ["Si", 0.1667, 0.3333, 0.3509], ["Si", 0.3333, 0.6667, 0.3509], ["Si", 0.3333, 0.1667, 0.3509], ["Si", 0.5, 0.5, 0.3509], ["Si", 0.6667, 0.8333, 0.3509], ["Si", 0.5, 1.0, 0.3509], ["Si", 0.6667, 0.3333, 0.3509], ["Si", 0.8333, 0.6667, 0.3509], ["Si", 0.8333, 0.1667, 0.3509], ["C", 0.1667, 0.6667, 0.3381], ["C", 0.3333, 0.0, 0.3381], ["C", 0.1667, 0.1667, 0.3381], ["C", 0.3333, 0.5, 0.3381], ["C", 0.5, 0.8333, 0.3381], ["C", 0.5, 0.3333, 0.3381], ["C", 0.6667, 0.6667, 0.3381], ["C", 0.8333, 0.0, 0.3381], ["C", 0.6667, 0.1667, 0.3381], ["C", 0.8333, 0.5, 0.3381], ["C", 0.0, 0.8333, 0.3381], ["C", 0.0, 0.3333, 0.3381], ["H", 0.1667, 0.6667, 0.3165], ["H", 0.3333, 0.0, 0.3165], ["H", 0.1667, 0.1667, 0.3165], ["H", 0.3333, 0.5, 0.3165], ["H", 0.5, 0.8333, 0.3165], ["H", 0.5, 0.3333, 0.3165], ["H", 0.6667, 0.6667, 0.3165], ["H", 0.8333, 0.0, 0.3165], ["H", 0.6667, 0.1667, 0.3165], ["H", 0.8333, 0.5, 0.3165], ["H", 0.0, 0.8333, 0.3165], ["H", 0.0, 0.3333, 0.3165], ["Si", 0.0022, 0.5003, 0.9979], ["Si", 0.1658, 0.8316, 0.0088], ["Si", 0.0055, 0.9983, 0.9984], ["Si", 0.1653, 0.3318, 0.9987], ["Si", 0.336, 0.671, 0.9982], ["Si", 0.3344, 0.1724, 0.9982], ["Si", 0.4977, 0.5042, 0.9987], ["Si", 0.6695, 0.836, 0.0073], ["Si", 0.5044, 0.0026, 0.9998], ["Si", 0.6674, 0.3329, 0.9986], ["Si", 0.8358, 0.6638, 0.9975], ["Si", 0.8339, 0.1697, 0.9993], ["C", 0.1684, 0.6661, 0.013], ["C", 0.3342, 0.0021, 0.0122], ["C", 0.1675, 0.1663, 0.0123], ["C", 0.3323, 0.5025, 0.0119], ["C", 0.5017, 0.8349, 0.0131], ["C", 0.5013, 0.3368, 0.0118], ["C", 0.6696, 0.6678, 0.0119], ["C", 0.8383, 0.0023, 0.0122], ["C", 0.6673, 0.168, 0.0129], ["C", 0.8348, 0.4996, 0.0116], ["C", 0.9979, 0.8305, 0.013], ["C", 0.0008, 0.3347, 0.0123], ["Si", 0.1663, 0.6647, 0.0515], ["Si", 0.3341, 0.0018, 0.0514], ["Si", 0.1672, 0.1671, 0.0502], ["Si", 0.3327, 0.4999, 0.0501], ["Si", 0.4999, 0.8333, 0.0515], ["Si", 0.4996, 0.3341, 0.0501], ["Si", 0.6669, 0.6656, 0.0511], ["Si", 0.8351, 0.0016, 0.0512], ["Si", 0.6673, 0.1677, 0.0506], ["Si", 0.8334, 0.4993, 0.0499], ["Si", 0.9987, 0.8324, 0.0515], ["Si", 0.9996, 0.3338, 0.0502], ["C", 0.1667, 0.5, 0.0636], ["C", 0.3333, 0.8333, 0.0636], ["C", 0.1667, 1.0, 0.0636], ["C", 0.3333, 0.3333, 0.0636], ["C", 0.5, 0.6667, 0.0636], ["C", 0.5, 0.1667, 0.0636], ["C", 0.6667, 0.5, 0.0636], ["C", 0.8333, 0.8333, 0.0636], ["C", 0.6667, 1.0, 0.0636], ["C", 0.8333, 0.3333, 0.0636], ["C", 0.0, 0.6667, 0.0636], ["C", 0.0, 0.1667, 0.0636], ["Si", 0.1667, 0.5, 0.1019], ["Si", 0.3333, 0.8333, 0.1019], ["Si", 0.1667, 1.0, 0.1019], ["Si", 0.3333, 0.3333, 0.1019], ["Si", 0.5, 0.6667, 0.1019], ["Si", 0.5, 0.1667, 0.1019], ["Si", 0.6667, 0.5, 0.1019], ["Si", 0.8333, 0.8333, 0.1019], ["Si", 0.6667, 1.0, 0.1019], ["Si", 0.8333, 0.3333, 0.1019], ["Si", 0.0, 0.6667, 0.1019], ["Si", 0.0, 0.1667, 0.1019], ["C", 0.1667, 0.6667, 0.1147], ["C", 0.3333, 0.0, 0.1147], ["C", 0.1667, 0.1667, 0.1147], ["C", 0.3333, 0.5, 0.1147], ["C", 0.5, 0.8333, 0.1147], ["C", 0.5, 0.3333, 0.1147], ["C", 0.6667, 0.6667, 0.1147], ["C", 0.8333, 0.0, 0.1147], ["C", 0.6667, 0.1667, 0.1147], ["C", 0.8333, 0.5, 0.1147], ["C", 0.0, 0.8333, 0.1147], ["C", 0.0, 0.3333, 0.1147], ["Si", 0.1667, 0.6667, 0.1529], ["Si", 0.3333, 0.0, 0.1529], ["Si", 0.1667, 0.1667, 0.1529], ["Si", 0.3333, 0.5, 0.1529], ["Si", 0.5, 0.8333, 0.1529], ["Si", 0.5, 0.3333, 0.1529], ["Si", 0.6667, 0.6667, 0.1529], ["Si", 0.8333, 0.0, 0.1529], ["Si", 0.6667, 0.1667, 0.1529], ["Si", 0.8333, 0.5, 0.1529], ["Si", 0.0, 0.8333, 0.1529], ["Si", 0.0, 0.3333, 0.1529], ["C", 1.0, 0.5, 0.1656], ["C", 0.1667, 0.8333, 0.1656], ["C", 0.0, 0.0, 0.1656], ["C", 0.1667, 0.3333, 0.1656], ["C", 0.3333, 0.6667, 0.1656], ["C", 0.3333, 0.1667, 0.1656], ["C", 0.5, 0.5, 0.1656], ["C", 0.6667, 0.8333, 0.1656], ["C", 0.5, 1.0, 0.1656], ["C", 0.6667, 0.3333, 0.1656], ["C", 0.8333, 0.6667, 0.1656], ["C", 0.8333, 0.1667, 0.1656], ["Si", 1.0, 0.5, 0.2039], ["Si", 0.1667, 0.8333, 0.2039], ["Si", 0.0, 0.0, 0.2039], ["Si", 0.1667, 0.3333, 0.2039], ["Si", 0.3333, 0.6667, 0.2039], ["Si", 0.3333, 0.1667, 0.2039], ["Si", 0.5, 0.5, 0.2039], ["Si", 0.6667, 0.8333, 0.2039], ["Si", 0.5, 1.0, 0.2039], ["Si", 0.6667, 0.3333, 0.2039], ["Si", 0.8333, 0.6667, 0.2039], ["Si", 0.8333, 0.1667, 0.2039], ["C", 0.1667, 0.6667, 0.2167], ["C", 0.3333, 0.0, 0.2167], ["C", 0.1667, 0.1667, 0.2167], ["C", 0.3333, 0.5, 0.2167], ["C", 0.5, 0.8333, 0.2167], ["C", 0.5, 0.3333, 0.2167], ["C", 0.6667, 0.6667, 0.2167], ["C", 0.8333, 0.0, 0.2167], ["C", 0.6667, 0.1667, 0.2167], ["C", 0.8333, 0.5, 0.2167], ["C", 0.0, 0.8333, 0.2167], ["C", 0.0, 0.3333, 0.2167], ["H", 0.1667, 0.6667, 0.2383], ["H", 0.3333, 0.0, 0.2383], ["H", 0.1667, 0.1667, 0.2383], ["H", 0.3333, 0.5, 0.2383], ["H", 0.5, 0.8333, 0.2383], ["H", 0.5, 0.3333, 0.2383], ["H", 0.6667, 0.6667, 0.2383], ["H", 0.8333, 0.0, 0.2383], ["H", 0.6667, 0.1667, 0.2383], ["H", 0.8333, 0.5, 0.2383], ["H", 0.0, 0.8333, 0.2383], ["H", 0.0, 0.3333, 0.2383], ["Sr", 0.9495, 0.3986, 0.7263], ["Mg", 0.5052, 0.3553, 0.9487], ["Sr", 0.9851, 0.1346, 0.9363], ["O", 0.4342, 0.2513, 0.6551], ["Sr", 0.8709, 0.6398, 0.8501], ["O", 0.7534, 0.0428, 0.8558], ["Sr", 0.9064, 0.7643, 0.7526], ["Mg", 0.5939, 0.422, 0.6719], ["O", 0.6854, 0.8326, 0.588], ["O", 0.074, 0.0989, 0.6441], ["O", 0.1324, 0.6778, 0.8102], ["O", 0.8003, 0.4383, 0.6326], ["Mg", 0.8512, 0.3538, 0.663], ["O", 0.4945, 0.7212, 0.7962], ["Sr", 0.26, 0.332, 0.6922], ["O", 0.3281, 0.1928, 0.7228], ["O", 0.3201, 0.9012, 0.7568], ["Mg", 0.5937, 0.3621, 0.8283], ["Sr", 0.2515, 0.5519, 0.8329], ["O", 0.1552, 0.3309, 0.5895], ["O", 0.3934, 0.0133, 0.9085], ["O", 0.8282, 0.161, 0.9671], ["Mg", 0.8412, 0.2655, 0.8617], ["Sr", 0.5087, 0.5126, 0.8765], ["O", 0.5097, 0.7865, 0.7348], ["O", 0.4447, 0.6969, 0.8627], ["Sr", 0.6573, 0.1246, 0.9337], ["Mg", 0.6618, 0.4963, 0.6098], ["O", 0.6733, 0.3342, 0.5876], ["O", 0.4279, 0.9801, 0.701], ["O", 0.3522, 0.5637, 0.6557], ["Mg", 0.3195, 0.259, 0.8121], ["Sr", 0.273, 0.6824, 0.6959], ["O", 0.6623, 0.3284, 0.9656], ["O", 0.084, 0.8435, 0.7086], ["O", 0.039, 0.5144, 0.6793], ["Sr", 0.2278, 0.0015, 0.6673], ["Sr", 0.6497, 0.7989, 0.8338], ["O", 0.4076, 0.2749, 0.848], ["O", 0.6731, 0.5944, 0.6449], ["O", 0.6897, 0.1485, 0.6672], ["Mg", 0.8432, 0.113, 0.7484], ["O", 0.2699, 0.3854, 0.8991], ["O", 0.7128, 0.9423, 0.916], ["O", 0.8237, 0.9486, 0.7702], ["O", 0.2654, 0.4994, 0.7283], ["O", 0.6817, 0.1517, 0.7355], ["Mg", 0.5029, 0.961, 0.7374], ["Mg", 0.5557, 0.6499, 0.6666], ["O", 0.9515, 0.2865, 0.636], ["Mg", 0.6115, 0.1836, 0.7001], ["O", 0.7732, 0.3815, 0.842], ["Mg", 0.5346, 0.9511, 0.6702], ["Sr", 0.3186, 0.317, 0.6211], ["Sr", 0.854, 0.844, 0.6233], ["O", 0.501, 0.4918, 0.5894], ["Sr", 0.1804, 0.2557, 0.7564], ["Sr", 0.1534, 0.5253, 0.6305], ["Sr", 0.9154, 0.6513, 0.6791], ["O", 0.1615, 0.3228, 0.9664], ["Mg", 0.9371, 0.6104, 0.6131], ["Mg", 0.8502, 0.3281, 0.6056], ["O", 0.3378, 0.6939, 0.9663], ["Sr", 0.2836, 0.6505, 0.7695], ["O", 0.1541, 0.0801, 0.7987], ["Mg", 0.6287, 0.7961, 0.7662], ["Mg", 0.8347, 0.9581, 0.884], ["O", 0.3368, 0.1515, 0.5893], ["Mg", 0.5177, 0.5293, 0.7935], ["Sr", 0.5223, 0.9166, 0.8833], ["O", 0.3443, 0.1725, 0.9653], ["O", 0.0202, 0.5157, 0.9656], ["Sr", 0.8438, 0.482, 0.9326], ["O", 0.7754, 0.7523, 0.8779], ["O", 0.6194, 0.6084, 0.7573], ["O", 0.8343, 0.1621, 0.5874], ["O", 0.4951, 0.9899, 0.5882], ["O", 0.0047, 0.0056, 0.5884], ["O", 0.6492, 0.8577, 0.6609], ["Mg", 0.4852, 0.5955, 0.7283], ["O", 0.6117, 0.4537, 0.9161], ["O", 0.2977, 0.4175, 0.7968], ["Sr", 0.2695, 0.9281, 0.9481], ["O", 0.5044, 0.518, 0.9662], ["Sr", 0.9632, 0.1327, 0.8118], ["O", 0.0387, 0.0896, 0.8895], ["O", 0.6534, 0.5744, 0.8263], ["O", 0.837, 0.6645, 0.965], ["O", 0.5064, 0.3205, 0.7922], ["Sr", 0.5016, 0.791, 0.6171], ["Sr", 0.8822, 0.0838, 0.674], ["O", 0.5277, 0.5212, 0.6968], ["O", 0.0345, 0.3289, 0.8451], ["Sr", 0.2163, 0.5038, 0.9357], ["O", 0.4937, 0.9963, 0.9677], ["O", 0.965, 0.2793, 0.773], ["O", 0.3844, 0.9123, 0.643], ["O", 0.9196, 0.3175, 0.9017], ["O", 0.9986, 0.5099, 0.5879], ["O", 0.0069, 0.9774, 0.9664], ["Sr", 0.9149, 0.4424, 0.7981], ["Mg", 0.2686, 0.9871, 0.7264], ["Sr", 0.2925, 0.1628, 0.889], ["Sr", 0.245, 0.8982, 0.6037], ["Sr", 0.556, 0.1621, 0.6257], ["Sr", 0.6076, 0.373, 0.7471], ["O", 0.3022, 0.6732, 0.5883], ["O", 0.7318, 0.3943, 0.6942], ["Sr", 0.2693, 0.9395, 0.801], ["Sr", 0.6909, 0.7126, 0.9332], ["Mg", 0.0803, 0.2899, 0.8816], ["O", 0.8292, 0.658, 0.5884], ["Mg", 0.9974, 0.1673, 0.6103], ["O", 0.0469, 0.7712, 0.6359], ["O", 0.8747, 0.5305, 0.7561], ["O", 0.9843, 0.1841, 0.7171]]}, "definitions": "The barrier for holes is the channel's valence edge less the insulator's, and that for electrons is the insulator's conduction edge less the channel's. By our own rule, the glass's valence edge passes over one filled level for every 20 anions, which in oxides usually puts it 0.2 to 0.7 eV under the highest, and with nitrogen can put it further. Its conduction edge passes over up to as many empty levels that are spread over fewer than ten atoms.", "run_times": ["r²SCAN and HSE06 on the channel's crystal (8 atoms): 8 s on 16 vCPUs (Intel Xeon).", "melt, quench and vibrations of the glass with PET-MAD, 6 runs (110 atoms): 2,054 to 2,183 s each on 4 vCPUs (AMD EPYC).", "r²SCAN relaxation of the glass in the DFT code, 6 runs (110 atoms): 175 to 475 s each on 16 vCPUs (Intel Xeon).", "levels of the glass in the DFT code, once with HSE06 and twice with dielectric-dependent PBE0, 6 runs (110 atoms): 543 to 768 s each on 16 vCPUs (Intel Xeon).", "melt and quench of the insulator on the channel with PET-MAD, 10 runs (284 atoms): 494 to 1,545 s each on 16 vCPUs (AMD EPYC, Intel Xeon).", "r²SCAN relaxation of the stack in the DFT code, 10 runs (380 atoms): 333 to 2,062 s each on 16 vCPUs (Intel Xeon)."]}